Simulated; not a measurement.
{"title": "Os dissolved in NbSi₂", "series": ["Guests in NbSi₂, between the sites", "Guests in NbSi₂, on the Nb site", "Guests in NbSi₂, on the Si site", "Os in silicides, between the sites", "Os in silicides, on a metal's site", "Os in silicides, on a non-metal's site"], "method": "Plane-wave PAW DFT in our DFT code, in a neutral periodic cell of the ideal crystal, of fixed size, at 0 K, with no zero-point energy or spin–orbit coupling. The learned potential PET-OMat-S 1.0 proposed starting structures, and gives none of the values. r²SCAN relaxed them with quicker settings: a 2×2×2 k-mesh, a smearing of 0.2 eV, coarser grids, larger cores for a host's late metals, and plane waves that fade out around 390 eV. r²SCAN's energies are single points at those structures, on a 5×5×5 mesh (interpolated from a coarser one) with that cutoff at 570 eV and a search for lower electronic and magnetic states, and are extrapolated from a smearing of 0.1 eV to none. PBEsol, RPBE and optB86b-vdW gave single points on the coarse mesh, with spin only where r²SCAN has moments and with those structures stretched to each one's own lattice, and take r²SCAN's correction for the mesh.", "definitions": "A solution energy is that of putting one guest atom in the crystal, and is positive where that costs energy. The guest comes from hexagonal close-packed Os. A removed host atom goes to a reservoir at either of two limits. Each is where the host meets that pure element (body-centred cubic Nb; diamond-cubic Si) or, if that comes first, where the other element's vacancies cost nothing. Each method has its own limits, which are named as in r²SCAN. These are outer bounds, which ignore antisites, the host's other compounds and any that the guest would form. A relaxation volume is by how much the defect would swell the crystal at a fixed shape (which the bulk modulus also assumes), from the cell's pressure. The strain energy is roughly what that swelling would take off the solution energy, and hasn't been taken off. A route's highest saddle includes the making of any vacancy, and so is its activation energy in equilibrium, along its easiest direction. Routes and sites that aren't listed aren't compared, and may be lower.", "known_errors": "These solution energies haven't been checked against measurements. Interstitials' barriers in compounds haven't been checked against measurements. In compounds, activation energies were on average 51% off the measured ones, and 9 of 10 were too high. That misses our mark for the values. In tests, a final mesh 1.6 times as dense moved 9 solution energies by 0.03 eV on average (0.9% of their size, and 0.06 eV at most). Cells of twice the size moved 15 solution energies by 0.05 eV on average (1.4% of their size, and 0.19 eV at most). VASP in our DFT code's place moved 9 solution energies by 0.01 eV on average (0.3% of their size, and 0.03 eV at most).", "doubts": ["Some of these results are doubtful; see the notes after them."], "host": {"name": "NbSi₂", "structure": "CrSi₂ type", "space_group": "P6_222 (180)", "r²SCAN lattice constants, Å": [4.795, 4.795, 6.582], "r²SCAN bulk modulus, GPa": 185, "supercell": "162 sites, at least 13.16 Å from their images", "formation energy, eV per atom": {"r²SCAN": -0.53, "PBEsol": -0.66, "RPBE": -0.53, "optB86b-vdW": -0.53}, "r²SCAN mean Bader charges, e": {"Nb": 0.9, "Si": -0.45}, "r²SCAN chemical potentials, in eV from the pure elements'": {"Nb-rich": {"Nb": 0.0, "Si": -0.8}, "Si-rich": {"Nb": -1.6, "Si": 0.0}}}, "sites": {"on the Nb site": {"solution energy, eV": {"against pure Nb": {"r²SCAN": 1.31, "PBEsol": 1.25, "RPBE": 1.24, "optB86b-vdW": 1.28}, "Nb-rich": {"r²SCAN": 1.31, "PBEsol": 1.25, "RPBE": 1.24, "optB86b-vdW": 1.28}, "Si-rich": {"r²SCAN": -0.3, "PBEsol": -0.73, "RPBE": -0.34, "optB86b-vdW": -0.31}}, "agreement": "r²SCAN, PBEsol, RPBE and optB86b-vdW put its value against pure Nb from 1.24 to 1.31 eV, a spread of 5% of r²SCAN's value.", "in r²SCAN": {"guest's nearest atoms' distances, Å": {"Si": [2.58, 2.58, 2.58, 2.58, 2.72, 2.72, 2.72, 2.72, 2.86, 2.87], "Nb": [3.26, 3.26, 3.26, 3.26]}, "guest's Bader charge, e": -1.01, "guest's Bader volume, Å³": 19.4, "guest's moment, μB": 0.0, "relaxation volume, Å³": -6.5, "those distances in the perfect crystal, Å": {"Si": [2.61, 2.61, 2.61, 2.61, 2.74, 2.74, 2.74, 2.74, 2.84, 2.84], "Nb": [3.25, 3.25, 3.25, 3.25]}, "guest's distance from the site, Å": 0.0, "largest move of a host atom, Å": 0.04, "strain energy of the fixed cell, eV": 0.01, "atoms around the guest (x y z from it, Å)": "Si 1.23 -0.63 -2.18; Si -1.23 0.64 -2.18; Si -1.23 -0.63 2.18; Si 1.23 0.64 2.18; Si 2.37 -1.32 0.02; Si -2.38 -1.32 -0.01; Si -2.38 1.33 0.02; Si 2.38 1.33 -0.02; Si 0.00 -2.86 0.00; Si 0.00 2.87 0.00; Nb -1.21 -2.08 -2.20; Nb 1.21 -2.08 2.20; Nb 1.21 2.08 -2.20; Nb -1.21 2.09 2.20"}}, "on the Si site": {"solution energy, eV": {"against pure Si": {"r²SCAN": 2.34, "PBEsol": 2.48, "RPBE": 2.17, "optB86b-vdW": 2.24}, "Nb-rich": {"r²SCAN": 1.54, "PBEsol": 1.49, "RPBE": 1.38, "optB86b-vdW": 1.44}, "Si-rich": {"r²SCAN": 2.34, "PBEsol": 2.48, "RPBE": 2.17, "optB86b-vdW": 2.24}}, "agreement": "r²SCAN, PBEsol, RPBE and optB86b-vdW put its value against pure Si from 2.17 to 2.48 eV, a spread of 13% of r²SCAN's value.", "in r²SCAN": {"guest's nearest atoms' distances, Å": {"Si": [2.54, 2.54, 2.61, 2.75, 2.75, 3.17, 3.17], "Nb": [2.66, 2.66, 2.74, 2.74, 2.84]}, "guest's Bader charge, e": -1.08, "guest's Bader volume, Å³": 18.4, "guest's moment, μB": 0.0, "relaxation volume, Å³": 4.1, "those distances in the perfect crystal, Å": {"Si": [2.56, 2.56, 2.63, 2.84, 2.84, 3.16, 3.16], "Nb": [2.61, 2.61, 2.74, 2.74, 2.84]}, "guest's distance from the site, Å": 0.01, "largest move of a host atom, Å": 0.09, "strain energy of the fixed cell, eV": 0.0, "atoms around the guest (x y z from it, Å)": "Si -1.13 0.64 2.18; Si -0.01 -1.30 -2.18; Si -2.26 -1.30 0.00; Nb 0.06 1.42 -2.25; Nb 1.26 -0.66 2.25; Nb 0.04 -2.74 -0.01; Nb -2.36 1.40 0.00; Si 0.11 2.74 0.03; Si 2.43 -1.28 -0.03; Nb 2.46 1.42 0.00; Si -1.16 -1.97 2.20; Si -2.28 -0.02 -2.20; Si 2.49 0.01 -2.21; Si 1.25 2.16 2.21"}}, "added, as an interstitial": {"solution energy, eV": {"r²SCAN": 3.04, "PBEsol": 3.31, "RPBE": 2.97, "optB86b-vdW": 3.04}, "agreement": "r²SCAN, PBEsol, RPBE and optB86b-vdW put it from 2.97 to 3.31 eV, a spread of 11% of r²SCAN's value.", "in r²SCAN": {"form": "The guest lies off the sites, 1.79 Å from the nearest.", "guest's nearest atoms' distances, Å": {"Si": [2.23, 2.23, 2.24, 2.24], "Nb": [2.73, 2.73, 2.73, 2.73]}, "guest's Bader charge, e": -2.96, "guest's Bader volume, Å³": 22.2, "guest's moment, μB": 0.0, "relaxation volume, Å³": 22.9, "atoms around the guest (x y z from it, Å)": "Si -1.59 -0.80 -1.34; Si 1.60 0.80 -1.34; Si -1.59 0.80 1.35; Si 1.59 -0.80 1.35; Nb 1.29 -2.15 -1.09; Nb -1.29 2.15 -1.09; Nb -1.29 -2.15 1.09; Nb 1.29 2.15 1.09; Nb 0.00 0.00 -3.23; Nb 0.00 0.00 3.24", "strain energy of the fixed cell, eV": 0.13}}}, "compared": {"Nb-rich": {"lowest of these sites": {"r²SCAN": "Nb site", "PBEsol": "Nb site", "RPBE": "Nb site", "optB86b-vdW": "Nb site"}, "each route's highest saddle over the guest on its lowest site, eV": {"as an interstitial": {"r²SCAN": 3.5, "PBEsol": 3.8, "RPBE": 3.47, "optB86b-vdW": 3.53}, "by Nb vacancies": {"r²SCAN": 8.78, "PBEsol": 8.67, "RPBE": 8.13, "optB86b-vdW": 8.29}}, "lowest of these routes": {"r²SCAN": "as an interstitial", "PBEsol": "as an interstitial", "RPBE": "as an interstitial", "optB86b-vdW": "as an interstitial"}}, "Si-rich": {"lowest of these sites": {"r²SCAN": "Nb site", "PBEsol": "Nb site", "RPBE": "Nb site", "optB86b-vdW": "Nb site"}, "each route's highest saddle over the guest on its lowest site, eV": {"as an interstitial": {"r²SCAN": 5.1, "PBEsol": 5.78, "RPBE": 5.05, "optB86b-vdW": 5.13}, "by Nb vacancies": {"r²SCAN": 7.18, "PBEsol": 6.69, "RPBE": 6.55, "optB86b-vdW": 6.69}}, "lowest of these routes": {"r²SCAN": "as an interstitial", "PBEsol": "as an interstitial", "RPBE": "as an interstitial", "optB86b-vdW": "as an interstitial"}}}, "notes_on_the_results": {"doubts": ["The route by Nb vacancies has doubts, which its own record lists."]}, "run_times": ["r²SCAN relaxation of the perfect supercell, in our DFT code (162 atoms): 75 s on 16 vCPUs (AMD EPYC).", "r²SCAN single points at the full cutoff, on the fine mesh with a search for lower electronic states, and on the coarse mesh, in our DFT code, 6 runs (162 to 163 atoms): 42 to 54 s each on one H100.", "single points in PBEsol, RPBE, optB86b-vdW, in our DFT code, 4 runs (162 to 163 atoms): 13 to 26 s each on one H100.", "relaxations of a reference crystal or molecule in each functional, in our DFT code, 8 runs (1 to 9 atoms): 7 to 84 s each on 8 vCPUs (AMD EPYC, AMD EPYC 9755, Intel Xeon Platinum 8375C).", "a search for single sites' forms with the learned potential PET-OMat-S 1.0, which only proposes structures, 2 runs (162 atoms): 50 to 62 s each on 4 vCPUs (Intel Xeon).", "r²SCAN relaxations of one site, in our DFT code, 2 runs (162 atoms): 328 to 347 s each on 8 vCPUs (AMD EPYC 9755).", "a search for forms and paths with the learned potential PET-OMat-S 1.0, which only proposes structures (163 atoms): 946 s on 8 vCPUs (Intel Xeon).", "a stretch of the search for the lowest path, which is many r²SCAN relaxations and elastic bands, in our DFT code (163 atoms): 257 s on one H100."]}